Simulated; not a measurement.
{"formula": "CaRhBi3", "space_group": "Amm2", "property": "orbital make-up of the electronic states", "method": {"name": "r²SCAN+rVV10, with Löwdin's projections of the states", "program": "our DFT code", "known_error": "In our tests on 61 crystals, our DFT code and VASP agreed within 0.05 eV on a centre and 1 point on a share nine times in ten, but another choice of orbitals often changes a share by 10 to 60% of itself, and typically moves a centre by 0.1 eV, or by 0.3 for an early metal's d and 0.7 for a metal's p."}, "notes": ["Our DFT code projects the states on free atoms' orbitals, made orthogonal by Löwdin's method, and our own script averages over energy, so counts and shares are approximate.", "A shell's centre is the mean energy of the middle 80% of its filled states, over all its element's atoms, and its marks are the means around their 10% and 90% points. Its count includes its share of the bonds, so a formally empty shell has one too.", "Energies are from the Fermi level, and states are counted down to −12 eV, or −17 for Bi 6s and Bi 6p. A shell may have gaps between its marks, so its centre is a mean and needn't be a level. Weight in a distant band can pull a mark far out, and the centre too.", "Densities of states are of both spins, and are converged to about 5%, except beside narrow peaks and in dips. Those at the Fermi level are averaged over about 0.1 eV, so beside a steep edge they take in its tail.", "The rest of the states lies in shells that aren't named, such as most elements' outer s, or in no orbital, as between the atoms. Most metals' empty p shells aren't projected on, so their neighbours' counts and shares take in part of that weight.", "The empty d shell of Ca is projected on for the shares, and not for the counts.", "The d shell of Ca is wide enough to take in part of the neighbours' states, so its weight at the Fermi level can be too high.", "These states are calculated without spin–orbit coupling, which would split Bi 6p."], "values": {"filled_shells": {"Rh 4d": {"electrons_per_atom": 8.5, "centre_eV": -2.3, "lower_mark_eV": -3.9, "upper_mark_eV": -0.8}, "Bi 6s": {"electrons_per_atom": 1.8, "centre_eV": -10.95, "lower_mark_eV": -12.4, "upper_mark_eV": -6.4}, "Bi 6p": {"electrons_per_atom": 3.4, "centre_eV": -2.73, "lower_mark_eV": -5.4, "upper_mark_eV": -0.5}}, "states_at_the_fermi_level_per_eV_per_atom": 0.49, "mean_states_per_eV_per_atom_in_ranges_from_the_fermi_level": {"−1.5 to 0 eV": 0.72, "−0.3 to 0 eV": 0.67, "0 to 0.3 eV": 0.41, "0 to 1.5 eV": 0.43}, "shares_at_the_fermi_level_percent": {"Bi 6p": 58, "Rh 4d": 23, "Ca 3d": 10, "Bi 6s": 4, "the rest": 5}, "states_at_the_fermi_level_per_eV_per_atom_of_its_element": {"Ca 3d": 0.26, "Rh 4d": 0.55, "Bi 6s": 0.032, "Bi 6p": 0.48}}, "structure": {"cell": {"a": 4.504, "b": 4.897, "c": 12.392}, "sites": [["Ca", "2a", 0, 0, 0], ["Rh", "2a", 0, 0, 0.3336], ["Bi", "2a", 0, 0, 0.7285], ["Bi", "2b", 0.5, 0, 0.2024], ["Bi", "2b", 0.5, 0, 0.4676]], "relaxed_in": "r²SCAN+rVV10", "starting_structure": "a calculated one from the Alexandria database"}, "ground_state": {"method": "r²SCAN+rVV10", "program": "our DFT code", "energy_above_hull_meV_per_atom": 121, "magnetic_order": "none"}, "notes_on_the_results": {"notes": ["Within 1.5 eV of the Fermi level the density of states, per eV and atom and averaged over about 0.1 eV, is highest (1.02) at −1.25 eV. Within 1.5 eV of the Fermi level it is lowest (0.32) at +0.50 eV."]}, "run_times": {"this_property": ["Our DFT code, r²SCAN+rVV10 single point with density of states, 2 runs (5 atoms, 8×8×8 k-mesh, 15×15×15 k-mesh for the density of states): 25 to 40 s each on 16 vCPUs.", "Of these, the runs added for the analysis of the shells (methods run: r²SCAN+rVV10) used 11 vCPU-minutes.", "Of these, the runs added for the analysis of the Fermi level (methods run: r²SCAN+rVV10) used 6.7 vCPU-minutes.", "A calculation may also rest on runs that weren't added for it."]}}